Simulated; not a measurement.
{"property": "energy of a planar fault", "host": "SiC", "host_structure": "4H", "fault": "double Shockley stacking fault (6,2) on (0 0 0 1)", "condition": "2×10²⁰ free holes per cm³", "series": ["The double Shockley stacking fault (6,2) on (0 0 0 1) in 4H-SiC, by free carriers"], "definition": "The energy is the excess over the perfect crystal, for each unit of the fault's area. The fault's numbers are Zhdanov's, counted towards the Si face. The carriers have a uniform background of opposite charge in place of dopants, in the neutral crystal's lattice. The smearing weakens their binding, and a deep level can draw only on the carriers of this short cell.", "method": "r²SCAN, with plane waves and PAW, in a periodic cell of 40 atoms with no vacuum, and one fault in its 50 Å. The stacking defines the structure, so none was searched for. The atoms and the cell relaxed along the normal, keeping the threefold symmetry. The plane waves faded out smoothly about a cutoff of 390 eV, with Gaussian smearing of 0.1 eV, and energies are taken to zero width. It was relaxed on 17×17×1 (generalised) k-points, and its energy is on 33×33×3 (generalised). The DFT code's search for lower electronic states ran on each final structure, and included magnetic ones. HSE06, PBEsol and LDA repeated it as single points on r²SCAN's structures, at 390, 390 and 390 eV. The structures were scaled by 1.000 for PBEsol and 0.994 for LDA, which brings the pure host to that functional's own volume. HSE06 took the coarser mesh, and its energies add r²SCAN's change from that to the finer one. There is no spin–orbit coupling, and no vibration or temperature. Neighbours are listed out to 2.30 Å, or to 1.22 times the nearest one's distance if that is more.", "known_errors": "Against measured intrinsic, I2 and single Shockley faults in 20 semiconductors, the median error was 10% (6 mJ/m²) in r²SCAN, 11% in HSE06, 18% in PBEsol and 29% in LDA. r²SCAN missed by a factor of 1.7 to 4.6 in ZnO, where it was low, and in GaN, InN, BeO, ZnS and ZnSe, where it was high. Other stackings' energies weren't checked. Cells half as long again moved 14 faults' energies by 1.2 mJ/m² (0.5%) on average, and at most by 9 (2.5%). The effect of strain or of carriers hasn't been checked against measurements.", "fault_energy_mJ_per_m2": {"r2SCAN": 0.5, "HSE06": 10.5, "PBEsol": 20.5, "LDA": 19.2}, "agreement": "A method is within 2 of zero, so the sign is unsure. They span 20, or 158% of their mean size.", "at_the_fault_r2SCAN": {"energy_for_each_cell_of_the_plane_meV": 0.3, "area_of_that_cell_ang2": 8.2, "on_the_coarser_mesh_mJ_per_m2": 0.3, "expansion_along_the_normal_ang": -0.016, "layers_by_cubic_or_hexagonal_stacking": "chchchchccccchchchch", "nearest_inequivalent_atoms": [{"element": "C", "height_ang": -4.09, "stacking": "cubic", "neighbours_ang": "4 Si at 1.885", "bader_charge_e": -2.89}, {"element": "Si", "height_ang": -3.46, "stacking": "cubic", "neighbours_ang": "4 C at 1.885", "bader_charge_e": 2.89}, {"element": "C", "height_ang": -1.57, "stacking": "cubic", "neighbours_ang": "4 Si at 1.885", "bader_charge_e": -2.89}, {"element": "Si", "height_ang": -0.95, "stacking": "cubic", "neighbours_ang": "4 C at 1.885", "bader_charge_e": 2.89}, {"element": "C", "height_ang": 0.94, "stacking": "cubic", "neighbours_ang": "4 Si at 1.885", "bader_charge_e": -2.89}, {"element": "Si", "height_ang": 1.57, "stacking": "cubic", "neighbours_ang": "4 C at 1.886", "bader_charge_e": 2.89}, {"element": "C", "height_ang": 3.46, "stacking": "cubic", "neighbours_ang": "4 Si at 1.885", "bader_charge_e": -2.89}, {"element": "Si", "height_ang": 4.08, "stacking": "cubic", "neighbours_ang": "4 C at 1.885", "bader_charge_e": 2.89}]}, "perfect_crystal_r2SCAN": {"space_group": "P6_3mc (186)", "unstrained_cell_to_which_the_indices_refer": {"a_ang": 3.078, "b_ang": 3.078, "c_ang": 10.076, "alpha": 90.0, "beta": 90.0, "gamma": 120.0}, "bulk_modulus_at_fixed_shape_and_sites_GPa": 227, "unstrained_gap_eV": 2.61, "atoms": [{"element": "C", "neighbours_ang": "3 Si at 1.883, 1 Si at 1.894", "bader_charge_e": -2.88}, {"element": "Si", "neighbours_ang": "3 C at 1.883, 1 C at 1.888", "bader_charge_e": 2.9}, {"element": "C", "neighbours_ang": "4 Si at 1.886", "bader_charge_e": -2.89}, {"element": "Si", "neighbours_ang": "3 C at 1.886, 1 C at 1.894", "bader_charge_e": 2.89}]}, "structure_r2SCAN": {"space_group": "R3m (160)", "cell_ang": [[3.078, 0.0, 0.0], [1.539, 2.665, 0.0], [-1.539, 0.888, 50.367]], "atoms_ang": ["Si 0.000 0.000 0.007", "C 1.539 2.665 1.895", "Si 1.539 0.888 2.526", "C 1.539 0.888 4.421", "Si 1.539 2.665 5.045", "C 1.539 2.665 6.933", "Si 3.078 1.777 7.565", "C 3.078 1.777 9.459", "Si 1.539 2.665 10.083", "C 1.539 2.665 11.971", "Si 1.539 0.888 12.603", "C 1.539 0.888 14.497", "Si 1.539 2.665 15.122", "C 1.539 2.665 17.009", "Si 3.078 1.777 17.642", "C 3.078 1.777 19.535", "Si 1.539 2.665 20.162", "C 1.539 2.665 22.049", "Si 1.539 0.888 22.678", "C 1.539 0.888 24.565", "Si 0.000 1.777 25.193", "C 0.000 1.777 27.080", "Si 1.539 2.665 27.709", "C 1.539 2.665 29.596", "Si 1.539 0.888 30.223", "C 1.539 0.888 32.111", "Si 0.000 1.777 32.742", "C 0.000 1.777 34.636", "Si 1.539 0.888 35.260", "C 1.539 0.888 37.148", "Si 1.539 2.665 37.780", "C 1.539 2.665 39.674", "Si 1.539 0.888 40.298", "C 1.539 0.888 42.186", "Si 0.000 1.777 42.817", "C 0.000 1.777 44.712", "Si 1.539 0.888 45.336", "C 1.539 0.888 47.224", "Si 1.539 2.665 47.855", "C 1.539 2.665 49.750"]}, "run_times": ["r²SCAN relaxation of the perfect crystal, in the DFT code (8 atoms): 12 s on 8 vCPUs (AMD EPYC).", "r²SCAN relaxation of a fault, with single points of it and of the perfect crystal, in the DFT code (40 atoms): 211 s on 16 vCPUs (AMD EPYC).", "HSE06 single points on r²SCAN's structures, in the DFT code (40 atoms): 21 s on one H200.", "PBEsol search for the perfect crystal's volume, in the DFT code (8 atoms): 4 s on 8 vCPUs (AMD EPYC).", "PBEsol single points on r²SCAN's structures, in the DFT code (40 atoms): 139 s on 16 vCPUs (AMD EPYC).", "LDA search for the perfect crystal's volume, in the DFT code (8 atoms): 5 s on 8 vCPUs (AMD EPYC).", "LDA single points on r²SCAN's structures, in the DFT code (40 atoms): 118 s on 16 vCPUs (AMD EPYC)."]}